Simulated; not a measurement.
{"material": "I4/mcm CuAl₂(101) on P2₁/m MoTe₂(001)", "family": "joints between two conductors", "design": {"substrate": "MoTe2 P2_1/m", "film": "CuAl2", "fit": 1}, "method": "One abrupt interface between two stoichiometric slabs in vacuum, at 0 K, with the film strained to the substrate. Indices are on the axes of each space group's standard setting. Each crystal was relaxed beforehand in r²SCAN+rVV10 in VASP. The learned potential PET-MAD ranked its faces and endings, and with D3 chose the arrangement, and but for magnetic metals and some other magnets set the film's thinning and inner displacements and each slab's far face, which DFT holds as they are. r²SCAN+rVV10 in our DFT code (PAW, 480 eV, dipole correction) relaxed up to 6 Å on each side of the interface, and the same atoms of each slab alone, for up to three pairs of endings. The values are those of the pair with the highest work of separation less the cost of its two cuts, which is the potential's less what the bare slabs gain in DFT.", "check_against_measurements": {"summary": "The works were compared with published values for 30 pairs. The 6 pairs of solid elements, whose values rest on estimated surface energies, were 0.27 J/m² off (root mean square), but the 24 of a metal on a carbide, nitride or boride, mostly measured as liquid drops and then raised by 28% (the median by which the solid metals' calculated surface energies exceed their liquids' measured surface tensions), were 1.3 J/m² too high on average, and their differences hardly beat predicting none (1.15 against 1.26 J/m²). The work functions of 41 faces, nearly all of elements, were 0.31 eV off, and 0.11 eV too low on average. Works between other compounds, and the distance, are unchecked. About a fifth of the library was added after this comparison: most of its magnets, ordered alloys and semimetals, every crystal of over 24 atoms, and those with Pr, Nd or a noble gas.", "properties": {"work of separation": {"bar": "missed, with an error in a change of 1.18 J/m², against a bar of 0.45 and 1.44 for predicting no change", "least_change_taken_as_resolved": "1.45 J/m²"}, "contact potential": {"bar": "missed, with an error in a change of 0.41 eV, against a bar of 0.30 and 0.82 for predicting no change", "least_change_taken_as_resolved": "0.45 eV"}}}, "warnings": ["Nothing tests whether the two crystals would react, or whether this interface could be grown. Other faces, endings or oxygen contents can give very different values."], "caution": "Some of these results are doubtful; see the notes after them.", "substrate": {"formula": "MoTe2", "space_group": "P2_1/m", "lattice_lengths_A": [6.331, 3.497, 14.167], "face": "(001)", "cells_in_the_ending": 1, "outer_planes_before_relaxing": "Te, Te at 0.6 Å, Mo₂ at 2.1 Å", "bare_work_function_eV": 4.77}, "film": {"formula": "CuAl2", "space_group": "I4/mcm", "lattice_lengths_A": [5.99, 5.99, 4.791], "face": "(101)", "cells_in_the_ending": 1, "outer_planes_before_relaxing": "Al, Cu at 0.3 Å, Al at 0.7 Å, Al at 1.9 Å", "note": "The lattice lengths are the unstrained crystal's, and the bare levels the strained film's.", "bare_work_function_eV": 4.73}, "fit": "6 cells of CuAl₂(101) on 6 of MoTe₂(001), with [11-1] along [1-20], in 132.8 Å² and 198 atoms; the film is strained by −0.5% and −3.1% in the plane and +2.3% along its normal", "values": {"work_of_separation_J_per_m2": 0.63, "shortest_distance_across_A": 2.64, "contact_potential_eV": -0.04}, "standard_errors": {}, "definitions": {"work_of_separation_J_per_m2": "The energy to part the interface into two relaxed slabs, with the film still strained.", "shortest_distance_across_A": "The shortest distance between an atom of the substrate and one of the film.", "contact_potential_eV": "The film's work function less the substrate's, on the bare faces that join."}, "search": ["the learned potential PET-MAD, with D3's dispersion, relaxed 32 placings of 2 pairs of endings, and has a work of separation of 0.89 J/m² for this one", "MoTe₂ ends, before relaxing and in one cell of its face, in Te, Te at 0.6 Å, Mo₂ at 2.1 Å", "CuAl₂ ends, before relaxing and in one cell of its face, in Al, Cu at 0.3 Å, Al at 0.7 Å, Al at 1.9 Å"], "other_endings": ["in the same DFT with MoTe₂ ending in another arrangement of the same planes, which ranks 0.01 J/m² behind: contact potential −0.03 eV and work of separation 0.62 J/m² (its joined cell's furthest atom, of Al, moved 0.69 Å)", "another pair of endings ties with the first, in this ranking or in the potential's alone, so its values could have come first"], "bonding": "shortest distance across 2.64 Å (Cu–Te, the film's atom first); contacts within 1.17 times their covalent radii and 0.7 Å of both atoms' shortest: Cu–Te 5.3 per nm² at 2.64–3.15 Å, Al–Te 6.0 per nm² at 2.75–2.93 Å", "structure": {"cell_A": [[6.995, 6.331, 0.0], [-6.995, 12.662, 0.0], [0.0, 0.0, 38.4]], "symbols": "Te Te Mo Mo Te Te Te Te Mo Mo Te Te Te Te Mo Mo Te Te Te Te Mo Mo Te Te Te Te Mo Mo Te Te Te Te Mo Mo Te Te Te Te Mo Mo Te Te Te Te Mo Mo Te Te Te Te Mo Mo Te Te Te Te Mo Mo Te Te Te Te Mo Mo Te Te Te Te Mo Mo Te Te Al Cu Al Al Cu Al Al Cu Al Al Cu Al Al Cu Al Al Cu Al Al Cu Al Al Cu Al Al Cu Al Al Cu Al Al Cu Al Al Cu Al Al Cu Al Al Cu Al Al Cu Al Al Cu Al Al Cu Al Al Cu Al Al Cu Al Al Cu Al Al Cu Al Al Cu Al Al Cu Al Al Cu Al Al Cu Al Al Cu Al Al Cu Al Al Cu Al Al Cu Al Al Cu Al Al Cu Al Al Cu Al Al Cu Al Al Cu Al Al Cu Al Al Cu Al Al Cu Al Al Cu Al Al Cu Al Al Cu Al Al Cu Al Al Cu Al", "substrate_atoms": 72, "positions_from_the_learned_potential_A": [[-0.87, 9.96, 6.67], [-2.62, 6.77, 7.24], [-2.62, 10.63, 8.62], [-0.88, 8.34, 8.82], [-0.88, 12.19, 10.17], [-2.62, 9.0, 10.77], [-2.67, 11.44, 13.8], [-0.89, 8.38, 14.15], [-0.73, 10.84, 15.64], [-2.47, 6.87, 15.82], [-2.62, 9.36, 17.06], [-0.86, 6.14, 17.83], [-0.87, 16.29, 6.67], [-2.62, 13.1, 7.24], [4.37, 4.3, 8.62], [-0.88, 14.67, 8.82], [6.11, 5.86, 10.17], [-2.62, 15.33, 10.77], [4.37, 5.16, 13.7], [-0.9, 14.69, 14.21], [-0.82, 17.19, 15.65], [-2.53, 13.13, 15.83], [-2.63, 15.61, 17.07], [-0.92, 12.4, 17.87], [2.62, 3.63, 6.67], [-6.12, 13.1, 7.24], [0.88, 4.3, 8.62], [-4.37, 14.67, 8.82], [2.62, 5.86, 10.17], [0.87, 2.67, 10.77], [0.91, 5.24, 13.6], [-4.37, 14.66, 14.28], [2.53, 4.51, 15.61], [-6.23, 13.25, 15.82], [0.91, 3.04, 17.29], [-4.43, 12.54, 17.73], [2.62, 9.96, 6.67], [0.87, 6.77, 7.24], [0.88, 10.63, 8.62], [2.62, 8.34, 8.82], [2.62, 12.19, 10.17], [0.87, 9.0, 10.77], [0.84, 11.62, 13.61], [2.57, 8.38, 14.21], [2.42, 10.86, 15.61], [0.73, 6.86, 15.74], [0.89, 9.27, 17.18], [2.64, 6.27, 17.57], [-4.37, 9.96, 6.67], [0.87, 13.1, 7.24], [0.88, 16.96, 8.62], [-4.37, 8.34, 8.82], [-4.38, 12.19, 10.17], [0.87, 15.33, 10.77], [-6.14, 11.59, 13.68], [-4.42, 8.34, 14.36], [-4.57, 10.85, 15.7], [0.7, 13.18, 15.84], [0.78, 15.63, 17.24], [2.63, 12.54, 17.67], [-0.87, 3.63, 6.67], [4.37, 6.77, 7.24], [4.37, 10.63, 8.62], [-0.88, 2.01, 8.82], [-0.88, 5.86, 10.17], [4.37, 9.0, 10.77], [-2.61, 5.16, 13.79], [-0.82, 2.08, 14.12], [-0.65, 4.52, 15.63], [4.48, 6.91, 15.69], [4.39, 9.38, 16.95], [6.05, 6.21, 17.73], [0.27, 3.5, 31.73], [5.27, 8.55, 31.53], [-2.37, 4.63, 31.25], [-0.18, 5.64, 29.92], [5.07, 6.99, 29.57], [-0.6, 2.7, 29.21], [-2.25, 4.47, 28.02], [-0.97, 6.58, 27.66], [4.29, 7.96, 27.38], [-0.6, 2.67, 26.08], [-1.16, 5.11, 25.77], [3.61, 10.38, 25.43], [4.31, 7.89, 24.18], [-1.4, 3.65, 23.86], [-1.99, 6.08, 23.59], [3.6, 10.33, 22.36], [5.36, 8.54, 21.93], [-0.25, 4.24, 21.62], [-1.99, 5.88, 20.59], [5.24, 7.03, 20.09], [4.32, 9.41, 19.76], [3.77, 6.66, 31.73], [1.78, 5.38, 31.53], [1.12, 7.79, 31.25], [3.31, 8.8, 29.92], [1.58, 3.82, 29.57], [2.89, 5.87, 29.21], [1.25, 7.64, 28.02], [2.53, 9.74, 27.66], [0.79, 4.79, 27.38], [2.9, 5.84, 26.08], [2.34, 8.27, 25.77], [0.12, 7.21, 25.43], [0.82, 4.74, 24.21], [2.09, 6.85, 23.86], [1.48, 9.25, 23.54], [0.1, 7.14, 22.32], [1.91, 5.35, 21.99], [3.12, 7.55, 21.58], [1.41, 9.24, 20.07], [1.69, 3.81, 19.95], [1.19, 6.35, 19.91], [-2.06, 7.72, 31.73], [2.94, 12.77, 31.53], [-4.7, 8.85, 31.25], [-2.52, 9.86, 29.92], [2.74, 11.21, 29.57], [-2.94, 6.92, 29.21], [-4.58, 8.69, 28.02], [-3.3, 10.8, 27.66], [1.96, 12.18, 27.38], [-2.93, 6.89, 26.08], [-3.49, 9.33, 25.77], [1.28, 14.6, 25.43], [1.96, 12.1, 24.21], [-3.71, 7.88, 23.89], [-4.19, 10.37, 23.55], [1.25, 14.59, 22.52], [3.01, 12.72, 22.02], [-2.61, 8.38, 21.64], [-4.26, 10.23, 20.62], [2.79, 11.28, 20.06], [2.1, 13.81, 20.06], [1.44, 10.88, 31.73], [-0.56, 9.6, 31.53], [-1.21, 12.01, 31.25], [0.98, 13.02, 29.92], [-0.75, 8.04, 29.57], [0.56, 10.09, 29.21], [-1.08, 11.86, 28.02], [0.2, 13.97, 27.66], [-1.54, 9.01, 27.38], [0.57, 10.06, 26.08], [0.01, 12.49, 25.77], [-2.22, 11.43, 25.43], [-1.49, 8.96, 24.16], [-0.26, 11.04, 23.82], [-0.87, 13.46, 23.58], [-2.1, 11.42, 22.14], [-0.43, 9.57, 21.83], [0.82, 11.66, 21.58], [-0.68, 13.57, 20.51], [-0.7, 7.93, 20.03], [-1.74, 10.14, 19.64], [-4.39, 11.94, 31.73], [0.61, 16.99, 31.53], [-0.04, 0.41, 31.25], [-4.85, 14.08, 29.92], [0.41, 15.43, 29.57], [-5.27, 11.14, 29.21], [0.08, 0.25, 28.02], [1.36, 2.36, 27.66], [-0.37, 16.4, 27.38], [-5.26, 11.11, 26.08], [-5.82, 13.55, 25.77], [5.94, 6.16, 25.43], [-0.34, 16.35, 24.25], [-6.05, 12.11, 23.91], [0.36, 1.88, 23.55], [5.98, 6.1, 22.31], [0.77, 16.94, 22.05], [-4.88, 12.74, 21.81], [0.46, 1.81, 20.59], [0.54, 15.66, 19.88], [0.39, 18.15, 19.97], [-0.9, 15.1, 31.73], [-2.89, 13.82, 31.53], [3.46, 3.57, 31.25], [-1.35, 17.24, 29.92], [-3.09, 12.27, 29.57], [-1.77, 14.31, 29.21], [3.58, 3.42, 28.02], [4.86, 5.52, 27.66], [-3.87, 13.24, 27.38], [-1.76, 14.28, 26.08], [-2.32, 16.71, 25.77], [2.45, 2.99, 25.43], [-3.82, 13.2, 24.26], [-2.58, 15.28, 23.85], [3.86, 5.05, 23.56], [2.48, 2.94, 22.24], [-2.73, 13.85, 21.9], [-1.41, 15.98, 21.65], [3.87, 5.04, 20.53], [-3.05, 12.36, 20.02], [-3.19, 15.11, 19.77]], "relaxed_positions_A": [[-0.87, 9.96, 6.67], [-2.62, 6.77, 7.24], [-2.62, 10.63, 8.62], [-0.88, 8.34, 8.82], [-0.88, 12.19, 10.17], [-2.62, 9.0, 10.77], [-2.67, 11.59, 13.94], [-0.85, 8.55, 14.33], [-0.73, 11.0, 15.78], [-2.47, 7.01, 15.98], [-2.61, 9.5, 17.23], [-0.81, 6.32, 17.96], [-0.87, 16.29, 6.67], [-2.62, 13.1, 7.24], [4.37, 4.3, 8.62], [-0.88, 14.67, 8.82], [6.11, 5.86, 10.17], [-2.62, 15.33, 10.77], [4.4, 5.33, 13.79], [-0.88, 14.86, 14.36], [-0.86, 17.35, 15.78], [-2.56, 13.28, 15.98], [-2.62, 15.73, 17.24], [-0.88, 12.61, 17.95], [2.62, 3.63, 6.67], [-6.12, 13.1, 7.24], [0.88, 4.3, 8.62], [-4.37, 14.67, 8.82], [2.62, 5.86, 10.17], [0.87, 2.67, 10.77], [0.93, 5.37, 13.74], [-4.36, 14.84, 14.4], [2.63, 4.68, 15.74], [-6.13, 13.35, 15.96], [0.95, 3.18, 17.4], [-4.39, 12.67, 17.92], [2.62, 9.96, 6.67], [0.87, 6.77, 7.24], [0.88, 10.63, 8.62], [2.62, 8.34, 8.82], [2.62, 12.19, 10.17], [0.87, 9.0, 10.77], [0.84, 11.73, 13.74], [2.61, 8.53, 14.35], [2.46, 11.01, 15.75], [0.8, 6.99, 15.89], [0.91, 9.41, 17.32], [2.69, 6.41, 17.74], [-4.37, 9.96, 6.67], [0.87, 13.1, 7.24], [0.88, 16.96, 8.62], [-4.37, 8.34, 8.82], [-4.38, 12.19, 10.17], [0.87, 15.33, 10.77], [-6.15, 11.7, 13.81], [-4.39, 8.51, 14.48], [-4.57, 11.0, 15.86], [0.76, 13.3, 15.94], [0.79, 15.74, 17.38], [2.65, 12.65, 17.83], [-0.87, 3.63, 6.67], [4.37, 6.77, 7.24], [4.37, 10.63, 8.62], [-0.88, 2.01, 8.82], [-0.88, 5.86, 10.17], [4.37, 9.0, 10.77], [-2.59, 5.33, 13.92], [-0.78, 2.26, 14.31], [-0.65, 4.7, 15.78], [4.5, 7.06, 15.83], [4.42, 9.5, 17.13], [6.11, 6.39, 17.86], [0.23, 3.47, 31.88], [5.23, 8.52, 31.68], [-2.41, 4.6, 31.4], [-0.22, 5.61, 30.07], [5.03, 6.96, 29.72], [-0.64, 2.68, 29.36], [-2.29, 4.45, 28.17], [-1.01, 6.55, 27.8], [4.25, 7.93, 27.52], [-0.64, 2.65, 26.23], [-1.2, 5.08, 25.92], [3.57, 10.35, 25.58], [4.29, 7.89, 24.35], [-1.43, 3.67, 24.02], [-2.0, 6.09, 23.72], [3.57, 10.36, 22.5], [5.34, 8.57, 22.12], [-0.29, 4.29, 21.79], [-2.0, 5.96, 20.79], [5.2, 7.08, 20.24], [4.36, 9.49, 19.94], [3.73, 6.64, 31.88], [1.74, 5.36, 31.68], [1.09, 7.77, 31.4], [3.27, 8.78, 30.07], [1.54, 3.8, 29.72], [2.85, 5.84, 29.36], [1.21, 7.61, 28.17], [2.49, 9.72, 27.8], [0.75, 4.77, 27.52], [2.86, 5.81, 26.23], [2.3, 8.25, 25.92], [0.08, 7.19, 25.58], [0.79, 4.74, 24.36], [2.06, 6.86, 24.01], [1.47, 9.25, 23.64], [0.05, 7.16, 22.47], [1.89, 5.37, 22.14], [3.11, 7.58, 21.77], [1.43, 9.28, 20.32], [1.64, 3.84, 20.1], [1.16, 6.38, 20.08], [-2.1, 7.69, 31.88], [2.9, 12.74, 31.68], [-4.74, 8.82, 31.4], [-2.56, 9.83, 30.07], [2.7, 11.18, 29.72], [-2.98, 6.9, 29.36], [-4.62, 8.67, 28.17], [-3.34, 10.77, 27.8], [1.92, 12.15, 27.52], [-2.97, 6.87, 26.23], [-3.53, 9.3, 25.92], [1.24, 14.57, 25.58], [1.95, 12.1, 24.38], [-3.74, 7.89, 24.05], [-4.25, 10.35, 23.7], [1.23, 14.59, 22.66], [2.99, 12.75, 22.19], [-2.65, 8.43, 21.82], [-4.34, 10.24, 20.83], [2.77, 11.34, 20.2], [1.98, 13.78, 20.23], [1.4, 10.86, 31.88], [-0.6, 9.58, 31.68], [-1.25, 11.99, 31.4], [0.94, 13.0, 30.07], [-0.79, 8.02, 29.72], [0.52, 10.06, 29.36], [-1.12, 11.83, 28.17], [0.16, 13.94, 27.8], [-1.58, 8.99, 27.52], [0.53, 10.03, 26.23], [-0.03, 12.47, 25.92], [-2.26, 11.41, 25.58], [-1.51, 8.95, 24.33], [-0.27, 11.05, 23.99], [-0.88, 13.46, 23.7], [-2.17, 11.42, 22.36], [-0.46, 9.6, 22.01], [0.8, 11.68, 21.76], [-0.76, 13.55, 20.72], [-0.72, 8.0, 20.21], [-1.86, 10.17, 19.84], [-4.43, 11.91, 31.88], [0.57, 16.96, 31.68], [-0.08, 0.38, 31.4], [-4.89, 14.05, 30.07], [0.37, 15.4, 29.72], [-5.31, 11.12, 29.36], [0.04, 0.23, 28.17], [1.32, 2.33, 27.8], [-0.41, 16.38, 27.52], [-5.3, 11.09, 26.23], [-5.86, 13.52, 25.92], [5.9, 6.13, 25.58], [-0.38, 16.34, 24.43], [-6.09, 12.12, 24.06], [0.34, 1.88, 23.7], [5.93, 6.14, 22.48], [0.71, 16.94, 22.24], [-4.92, 12.73, 21.97], [0.43, 1.84, 20.83], [0.46, 15.65, 20.08], [0.29, 18.15, 20.17], [-0.94, 15.08, 31.88], [-2.93, 13.8, 31.68], [3.42, 3.55, 31.4], [-1.39, 17.22, 30.07], [-3.13, 12.24, 29.72], [-1.81, 14.28, 29.36], [3.54, 3.39, 28.17], [4.82, 5.5, 27.8], [-3.91, 13.21, 27.52], [-1.8, 14.25, 26.23], [-2.36, 16.69, 25.92], [2.41, 2.97, 25.58], [-3.84, 13.18, 24.43], [-2.61, 15.28, 24.01], [3.83, 5.05, 23.69], [2.43, 2.96, 22.41], [-2.79, 13.85, 22.1], [-1.45, 15.98, 21.85], [3.88, 5.08, 20.75], [-3.07, 12.37, 20.2], [-3.22, 15.15, 19.96]], "largest_force_eV_per_A": 0.077}, "notes_on_the_results": {"warnings": ["MoTe₂ has few states at its Fermi level, which its faces, strain or doping can therefore move, and it's calculated without spin–orbit coupling."]}, "run_times": ["structure search with the learned potential PET-MAD and D3 (198 atoms): 299 s on 16 vCPUs (AMD EPYC).", "r²SCAN+rVV10 relaxation of a slab in our DFT code, 5 runs (72 to 198 atoms): 111 to 3,334 s each on 16 vCPUs (AMD EPYC, Intel Xeon).", "r²SCAN+rVV10 single point of a slab in our DFT code, 2 runs (198 atoms): 371 to 573 s each on 60 vCPUs (AMD EPYC).", "r²SCAN+rVV10 single point of a slab in our DFT code, 3 runs (72 to 126 atoms): 143 to 381 s each on 16 vCPUs (AMD EPYC, Intel Xeon)."]}